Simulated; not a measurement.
{"formula": "BaTeS2O8", "space_group": "C2/m", "property": "elastic stiffness", "method": {"name": "r²SCAN, from the stresses under small strains with the atoms relaxed, at 0 K", "program": "dft", "known_error": "In our tests of r²SCAN on semiconductors and insulators without moments, the bulk modulus was typically 6% from the measured one (167 crystals), and the shear modulus 4%, mostly too high (57)."}, "notes": ["The values leave out spin–orbit coupling.", "The remaining notes are on the crystal's structure and ground state.", "The gap in r²SCAN is typically 20 to 30% too narrow, by our tests."], "caution": "Some of these results are doubtful; see the notes after them.", "values": {"bulk_modulus_GPa": null, "shear_modulus_GPa": null, "young_modulus_GPa": null, "poisson_ratio": null, "elastically_stable": null, "elastic_constants_GPa": null, "density_g_per_cm3": 4.29}, "structure": {"cell": {"a": 11.231, "b": 5.358, "c": 6.777, "beta": 119.8}, "sites": [["Ba", "2a", 0, 0, 0], ["Te", "2d", 0, 0.5, 0.5], ["S", "4i", 0.2058, 0, 0.6961], ["O", "4i", 0.1646, 0, 0.456], ["O", "4i", 0.3532, 0, 0.8507], ["O", "8j", 0.1434, 0.2216, 0.752]], "relaxed_in": "r²SCAN", "starting_structure": "a calculated one from the Alexandria database"}, "ground_state": {"method": "r²SCAN", "program": "dft", "energy_above_hull_meV_per_atom": 90, "magnetic_order": "none"}, "notes_on_the_results": {"notes": ["A strain of about 1% moves atoms by up to 0.24 Å, too far for the stresses to be taken as linear in it, so there are no reliable elastic constants. The crystal is very soft along that motion, or unstable. Atoms of the site O3, counting that element's sites in the structure's order, move furthest, one of them roughly along [1−10], under the strain ε₂ = −1%, ε₄ = +1.5% (x along a and y in the plane of a and b).", "A linear fit to the stresses all the same gives, in GPa, C₁₁ = 56.6, C₁₂ = 34.6, C₁₃ = 29.1, C₂₂ = 76.5, C₂₃ = 29.4, C₃₃ = 99.7, C₄₄ = −8.7, C₅₅ = 15.6, C₆₆ = −13.1, C₁₅ = 11.2, C₂₅ = −9.3, C₃₅ = 6.3, C₄₆ = −20.7 (atoms relaxed under strains of about 1%, x along a and y in the plane of a and b). By those the crystal would be mechanically unstable, but such a fit can't show that it is. These numbers may be far off, and don't count as results."]}, "run_times": {"this_property": ["r²SCAN relaxation in a fixed cell for the elastic constants, 8 runs (12 atoms, 120 k-points): from 14 s (6 steps) to 22 s (9 steps) on 16 vCPUs (Intel Xeon), summing to 2.5 min."]}}